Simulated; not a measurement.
{"formula": "Sb2S3", "space_group": "Pnma", "property": "relaxed structure and ground state", "method": {"name": "LDA", "program": "dft", "in_general": "The crystal is relaxed with density functional theory in a plane-wave PAW code, using LDA, the local density approximation, with spin. DFT starts from a learned potential's guess (PET-MAD or PET-OMat) where that lies near the starting structure, and from the starting structure too where the guess goes far. A few collinear magnetic orders are tried wherever a moment survives, and the relaxation keeps the starting symmetry unless such an order lowers it. All this is at 0 K, for perfectly ordered crystals, without zero-point energy, spin–orbit coupling, a Hubbard U or long-range dispersion forces.", "caveats": ["Its PAW files were made for PBE, and in tests two programs' LDA formation energies typically differed by 0.01 eV per atom, and by 0.02 in oxides."]}, "values": {"volume_Å3_per_atom": 22.71, "density_g_per_cm3": 4.97, "formation_energy_eV_per_atom": -0.311, "band_gap_eV": 1.08, "least_direct_gap_eV": 1.08, "magnetic_order": "none"}, "structure": {"cell": {"a": 11.032, "b": 3.811, "c": 10.801}, "sites": [["Sb", "4c", 0.0207, 0.25, 0.1742], ["Sb", "4c", 0.344, 0.25, 0.9671], ["S", "4c", 0.0499, 0.25, 0.6271], ["S", "4c", 0.2123, 0.25, 0.3069], ["S", "4c", 0.3743, 0.25, 0.5583]], "relaxed_in": "LDA", "starting_structure": "a measured one from the Crystallography Open Database", "before_relaxation": {"space_group": "Pnma", "cell": {"a": 11.314, "b": 3.837, "c": 11.234}, "sites": [["Sb", "4c", 0.0294, 0.25, 0.174], ["Sb", "4c", 0.3506, 0.25, 0.964], ["S", "4c", 0.0498, 0.25, 0.623], ["S", "4c", 0.2078, 0.25, 0.3081], ["S", "4c", 0.3751, 0.25, 0.5612]]}}, "measured": ["Measured at 293 K: a = 11.314 Å, b = 3.837 Å and c = 11.234 Å (Kyono et al., Physics and Chemistry of Minerals, 2002; COD 9007051). The relaxed volume is 6.9% smaller. In the measured cell, the relaxed fractional coordinates put every atom within 0.10 Å of its measured place."], "notes_on_the_results": {"notes": ["Relaxed Sb₂S₃: space group Pnma, 20 atoms in the primitive cell, 22.71 Å³ per atom, 4.97 g/cm³", "Neighbours: Sb1 has 6 S (3 at 2.55 to 2.56 and 3 at 2.97 to 2.99 Å) [1 more S at 3.41 Å]. Sb2 has 7 S (5 at 2.49 to 2.83 and 2 at 3.23 Å). S1 has 5 Sb (1 at 2.49, 2 at 2.83 and 2 at 2.97 Å). S2 has 3 Sb (1 at 2.55 and 2 at 2.65 Å). S3 has 5 Sb (2 at 2.56, 1 at 2.99 and 2 at 3.23 Å, the nearest two 96° apart). The shortest Sb–Sb distance is 3.81 Å.", "The strongest bonds, judged by their lengths, form layers, and the shortest contact between those is Sb–S at 3.23 Å.", "Formation energy: −0.311 eV per atom, from rhombohedral Sb (space group R-3m) and orthorhombic S₈ (space group Fddd).", "Magnetism: no moments survive from a start with parallel spins.", "Band gap (LDA): 1.08 eV, direct, at Γ."]}, "run_times": {"this_calculation": ["LDA single point (20 atoms, 20 k-points, spin-polarised): 24 s on 4 vCPUs (Intel Xeon).", "LDA relaxation (20 atoms, 20 k-points, 13 steps): 92 s on 4 vCPUs (Intel Xeon).", "LDA relaxation (20 atoms, 90 k-points, 4 steps): 24 s on 16 vCPUs (Intel Xeon).", "LDA single point with band energies (20 atoms, 20 k-points, bands at 62 k-points): 12 s on 16 vCPUs (Intel Xeon).", "LDA single point with band energies, 2 runs (20 atoms, 20 k-points): 18 s (bands at 21 k-points) and 31 s (bands at 7 k-points) on 4 vCPUs (Intel Xeon).", "Together these used 21 vCPU-minutes."]}}